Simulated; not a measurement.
{"formula": "HfRh4Zn3", "space_group": "P4/mmm", "property": "surface energy and work function", "of": {"face": "(1 0 1)", "terminations": ["half a plane of Rh, with HfZn at 0.88 Å beneath it as cut", "half a plane of Rh, with 2 Zn at 0.88 Å beneath it as cut"]}, "method": {"name": "r²SCAN on a slab", "program": "dft", "known_error": "In our r²SCAN tests, work functions were 0.2 eV too low on average and up to 0.7 (37 faces of 16 crystals), and five elements' mean surface energies within 21% of measurement; compounds' are untested."}, "notes": ["The surface stress is rough: in our test on one face of a metal, it went from 0.8 to 1.9 N/m with the mesh and the thickness.", "The cut leaves half of one plane on each side, and a face that ends in a whole plane can have very different values.", "The cut breaks 28.0 Rh–Zn (2.60 to 2.68 Å), 15.5 Rh–Rh (2.93 to 3.04 Å), 9.3 Hf–Rh (2.68 Å), 9.3 Hf–Zn (3.04 to 3.06 Å) and 9.3 Zn–Zn (3.04 to 3.06 Å) bonds per nm², for the two new faces together.", "The slab's two sides differ, so its energy and stress are their means, and any pair of numbers is in the order of the terminations.", "The slab is bare and stoichiometric. A learned potential (PET-OMat) chose its cut and starting positions, from which r²SCAN relaxed it, with its middle held. A reconstruction may have been missed, and no other thickness was tried.", "The values leave out spin–orbit coupling."], "values": {"mean_surface_energy_J_per_m2": 2.39, "work_function_eV": [4.08, 4.67], "mean_tensile_surface_stress_averaged_over_directions_N_per_m": 1.8, "outer_atoms_move_out_from_slab_middle_A": [{"Rh": -0.23}, {"Rh": -0.28}]}, "structure": {"cell": {"a": 4.305, "c": 6.113}, "sites": [["Hf", "1a", 0, 0, 0], ["Rh", "4i", 0, 0.5, 0.2602], ["Zn", "1b", 0, 0, 0.5], ["Zn", "1c", 0.5, 0.5, 0], ["Zn", "1d", 0.5, 0.5, 0.5]], "relaxed_in": "r²SCAN", "starting_structure": "a calculated one from the Open Quantum Materials Database", "slab": {"atoms": 48, "thickness_A": 10.6, "surface_cell": {"a": 7.48, "b": 8.61, "gamma": 90.0}}}, "ground_state": {"method": "r²SCAN", "program": "dft", "energy_above_hull_meV_per_atom": 0, "magnetic_order": "none"}, "notes_on_the_results": {"notes": ["Another cut of this face gives 2.37 J/m², as the mean of its two sides.", "Another cut of this face gives 2.35 J/m², as the mean of its two sides.", "Another cut of this face gives 2.31 J/m²."]}, "run_times": {"this_property": ["The learned potential PET-OMat, first guess at the structure, which DFT may not use (8 atoms): 10 s on 4 vCPUs (Intel Xeon).", "The learned potential PET-OMat, screening and relaxations of candidate slabs, 4 runs (at most 112 atoms): from 33 s (1 face) to 3.6 min (13 faces) on 16 vCPUs (AMD EPYC), summing to 5.5 min.", "r²SCAN relaxation in a fixed cell, 6 runs (cell with vacuum): from 31 s (24 atoms, 81 k-points, 4 steps) to 5.1 min (48 atoms, 25 k-points, 5 steps) on 16 vCPUs (Intel Xeon), summing to 11 min.", "r²SCAN single point, 7 runs: from 36 s (16 atoms, 1,064 k-points) to 4.9 min (48 atoms, 56 k-points, cell with vacuum) on 16 vCPUs (Intel Xeon), summing to 13 min.", "r²SCAN single point, 3 runs (8 atoms): from 24 s (1,859 k-points) to 71 s (1,976 k-points) on 4 vCPUs (Intel Xeon), summing to 2.3 min.", "Together these used 8.0 vCPU-hours.", "These runs were for 6 cuts of its faces together."]}}